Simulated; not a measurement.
{"formula": "Zr2IrAu", "space_group": "Amm2", "property": "Bader charges", "method": {"name": "r²SCAN, with Bader's analysis of the density", "program": "our DFT code", "known_error": "In our tests on over 100 crystals, our DFT code's and VASP's mean charges of an element differed by 0.01 e in the median, and by about 0.3 e at most, in perchlorates, where our DFT code's match a calculation with all the electrons."}, "notes": ["A Bader charge is not an oxidation state: in a salt it's usually smaller, and in an alloy it also counts how the atoms share the space.", "Our own script averages the atoms' charges, and gives any maximum of the density on a bond between two like atoms of a non-metal or metalloid to those atoms.", "Electrons between the atoms, as in an electride, count as an atom's unless the density has a maximum there.", "The values leave out spin–orbit coupling."], "values": {"mean_charges_e": {"Zr": 1.74, "Ir": -1.84, "Au": -1.64}, "mean_basin_volumes_Å3": {"Zr": 13.6, "Ir": 25.5, "Au": 24.6}}, "structure": {"cell": {"a": 4.343, "b": 3.405, "c": 10.467}, "sites": [["Zr", "2a", 0, 0, 0], ["Zr", "2b", 0.5, 0, 0.288], ["Ir", "2a", 0, 0, 0.7433], ["Au", "2b", 0.5, 0, 0.5595]], "relaxed_in": "r²SCAN", "starting_structure": "a calculated one from the Alexandria database"}, "ground_state": {"method": "r²SCAN", "program": "our DFT code", "energy_above_hull_meV_per_atom": 0, "magnetic_order": "none"}, "run_times": {"this_property": ["Our DFT code, r²SCAN single point with Bader charges (4 atoms, 3,000 k-points): 42 s on 4 vCPUs (AMD EPYC)."]}}